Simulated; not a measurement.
{"formula": "SrCd2Sb2", "space_group": "P-3m1", "property": "the band gap in LAK, TASK, mTASK or HLE17, semilocal stand-ins for a hybrid", "method": {"name": "a meta-GGA made for gaps, starting from the crystal as relaxed in r²SCAN+rVV10", "program": "VASP 6.6.1", "settings": {"functional": "HLE17"}, "run_in": "HLE17", "in_general": "Each meta-GGA is self-consistent on the ground state's structure and magnetic order, without spin–orbit coupling. Against measured gaps, our mean signed errors for s–p semiconductors and for insulators over 4.5 eV were: TASK +0.1 and −0.5 eV, mTASK +0.4 and +0.5, LAK −0.2 and −2.4, HLE17 −0.3 and −1.7, and r²SCAN −0.6 and −2.5. All were low for oxides with empty d shells, and TASK averaged −0.7 in oxides and fluorides. VASP gives the levels, and our own scripts find the band edges. Any check in GPAW calls Libxc through a wrapper of our own for LAK and HLE17, and makes some of its PAW files afresh.", "caveats": ["HLE17's authors scaled its exchange and correlation empirically, partly to match semiconductors' measured band gaps, and this crystal may have been among those used."]}, "values": {"band_gap_in_HLE17_in_eV": 0.39, "excess_of_the_least_direct_gap_over_the_band_gap_in_HLE17_in_eV": 0.03}, "structure": {"cell": {"a": 4.723, "c": 7.816}, "sites": [["Sr", "1a", 0, 0, 0], ["Cd", "2d", "1/3", "2/3", 0.3691], ["Sb", "2d", "1/3", "2/3", 0.7496]], "relaxed_in": "r²SCAN+rVV10", "starting_structure": "a measured one from the Crystallography Open Database"}, "notes_on_the_results": {"notes": ["Band gap in HLE17, by VASP, on the structure that r²SCAN+rVV10 gave: 0.39 eV, indirect, from Γ to a point near k = (0, 0, 0.17). At their nearest, the two edges' k-points lie 0.14 Å⁻¹ apart. The least direct gap is 0.42 eV, at a point near k = (0, 0, 0.05). Here k is in the reciprocal axes of the conventional cell.", "Band gap in r²SCAN+rVV10 itself, by our DFT code in the ground state: 0.38 eV, indirect, from Γ to a point near k = (0, 0, 0.18)."]}, "run_times": {"this_calculation": ["VASP, HLE17 ground state and band-edge search (5 atoms, 144 k-points): 1.8 min on 16 vCPUs (Intel Xeon)."]}}